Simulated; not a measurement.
{"formula": "La3Zn3Si", "space_group": "Imm2", "property": "magnetic moments under pressure", "method": {"name": "r²SCAN, from cells of slightly less and more volume with the shape and atoms relaxed, at 0 K", "program": "dft", "known_error": "In our tests of r²SCAN on three strongly magnetic metals, the net moment's fall with pressure was within 12% of the measured one in two of them, but three times too small in YFe₂, and in 29 crystals whose d ln m/d ln V was 1 or more, another meta-GGA found no magnetic order in half, and typically differed by a factor of two in the rest."}, "notes": ["The remaining notes are on the crystal's structure and ground state.", "r²SCAN can give a metal moments that are too large, or that the real one lacks, and can choose the wrong order."], "values": {"log_moment_slope_with_log_volume": 0.63, "hydrostatic_bulk_modulus_GPa": 53.3}, "structure": {"cell": {"a": 4.351, "b": 4.191, "c": 19.744}, "sites": [["La", "2a", 0, 0, 0], ["La", "2a", 0, 0, 0.3724], ["La", "2b", 0, 0.5, 0.1764], ["Zn", "2a", 0, 0, 0.55], ["Zn", "2a", 0, 0, 0.8178], ["Zn", "2b", 0, 0.5, 0.7455], ["Si", "2b", 0, 0.5, 0.6201]], "relaxed_in": "r²SCAN", "starting_structure": "a calculated one from the Alexandria database"}, "ground_state": {"method": "r²SCAN", "program": "dft", "energy_above_hull_meV_per_atom": 59, "magnetic_order": "antiferromagnetic"}, "notes_on_the_results": {"notes": ["With 2% less and more volume (steps of 0.02 in ln V), and the shape and atoms relaxed, in the same magnetic order, the pressure changes by +1.10 and −1.03 GPa, which is a bulk modulus of 53.3 GPa. Each 1% of volume changes a by 0.35%, b by 0.28% and c by 0.37%.", "The integral of the spin density's size, which is 0.27 μB per atom, changes by −1.44% when squeezed and by +1.09% when stretched, so d ln m/d ln V is 0.63."]}, "run_times": {"this_property": ["r²SCAN relaxation in a fixed cell, 8 runs (14 atoms, 252 k-points, spin-polarised): from 37 s (2 steps) to 6.1 min (4 steps) on 16 vCPUs, summing to 14 min."]}}